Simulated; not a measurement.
{"formula": "Mn(BF4)2", "space_group": "C2/m", "property": "effective masses", "method": {"name": "r²SCAN+U+rVV10 without spin–orbit coupling or phonons, as the bare bands' conductivity masses, averaged over each edge's carriers at 300 K", "program": "The DFT code and BoltzTraP2 26.3.1"}, "notes": ["A carrier's mass is the harmonic mean over directions.", "The distance to the next band is the least at one k-point, among the states within 0.1 eV of the edge.", "A density-of-states mass is that of one band with both spins which would hold as many carriers.", "The moments are held in their order, which a real crystal may have lost at 300 K. Another order, even of nearly the same energy, can halve or double a heavy mass.", "Values are capped at 50 mₑ. A heavier mass is only rough, and the interpolation's noise can make it far too light.", "These masses can depend strongly on the U, and with the same U two codes differed by a quarter in one of our tests. Real carriers in such a crystal may hop as small polarons, which are left out.", "Coordinates of k are in the reciprocal axes of the conventional cell.", "The remaining notes are on the crystal's structure and ground state.", "In our tests on five chlorides and bromides, the gap in r²SCAN with a U was up to 1.5 eV too narrow. We have tested no fluoride, whose gap may be several eV too narrow.", "r²SCAN+U+rVV10 can choose the wrong magnetic order, or give one to a crystal that really has none."], "caution": "Some of these results are doubtful; see the notes after them.", "values": {"electron_mass_mₑ": 28, "electron_masses_by_direction_mₑ": {"along b": 13, "at 14° from a": 49, "at 14° from the normal to the ab plane": "over 50"}, "electron_density_of_states_mass_mₑ": 12, "effective_density_of_conduction_states_at_300_K_per_cm3": 1e+21, "conduction_bottom_at": "Γ", "distance_to_the_next_conduction_band_of_its_spin_eV": 0.0, "distance_to_the_conduction_bottom_of_the_other_spin_eV": 0.16, "hole_mass_mₑ": 11, "hole_masses_by_direction_mₑ": {"along c": 3.8, "normal to the bc plane": "over 50", "along b": "over 50"}, "hole_density_of_states_mass_mₑ": 15, "effective_density_of_valence_states_at_300_K_per_cm3": 1.4e+21, "valence_top_at": "zone-boundary point k = (0.5, 0.5, 0)", "distance_to_the_next_valence_band_of_its_spin_eV": 0.1, "distance_to_the_valence_top_of_the_other_spin_eV": 1.72}, "structure": {"cell": {"a": 9.282, "b": 5.396, "c": 5.049, "beta": 105.56}, "sites": [["Mn", "2a", 0, 0, 0], ["B", "4i", 0.2008, 0, 0.6792], ["F", "4i", 0.1595, 0, 0.3875], ["F", "4i", 0.3523, 0, 0.7765], ["F", "8j", 0.1328, 0.206, 0.7723]], "relaxed_in": "r²SCAN+U+rVV10 (U = 1.7 eV on Mn)", "starting_structure": "a calculated one from the Alexandria database"}, "ground_state": {"method": "r²SCAN+U+rVV10", "program": "dft", "energy_above_hull_meV_per_atom": 52, "magnetic_order": "ferromagnetic", "kind_of_order_is_decided_in_this_method": false}, "notes_on_the_results": {"notes": ["Electrons, whose edge lies at Γ: 13.2 mₑ along b, 48.9 at 14° from a and 86 at 14° from the normal to the ab plane, with a harmonic mean of 27.8. Their density-of-states mass, that of one band with both spins which would hold as many carriers as all their valleys do, is 11.8 mₑ. At the edge's own wavevector, the next band of its spin lies 0.13 eV higher. Among the states within 0.1 eV of the edge, that vertical distance falls to zero. The other spin's edge lies about 0.16 eV higher.", "Holes, whose edge lies at the zone-boundary point k = (0.5, 0.5, 0): 3.84 mₑ along c, 160 normal to the bc plane and 310 along b, with a harmonic mean of 11.1. Their density-of-states mass, that of one band with both spins which would hold as many carriers as all their valleys do, is 14.5 mₑ. At the edge's own wavevector, the next band of its spin lies 0.26 eV lower. Among the states within 0.1 eV of the edge, that vertical distance falls to about 0.10 eV. The other spin's edge lies about 1.72 eV lower.", "The remaining notes are on the crystal's structure and ground state.", "The crystal lies 52 meV per atom above another structure of this formula, a measured one (COD 4331423) in space group Pnma.", "The magnetic order is undecided, since the lowest states are too close to rank with confidence.", "The gap depends on the order: in r²SCAN+U+rVV10 and on the same k-points, another state, with opposed spins and no net moment, has a gap that is 0.10 eV wider."], "on_the_method": {"known_error": "We have no test on magnets or on bands as narrow as its electrons' and holes', whose masses depend strongly on the functional and the U, and whose real carriers often hop as small polarons."}}, "run_times": {"this_property": ["r²SCAN+U+rVV10 single point with band energies, 5 runs (11 atoms, 336 k-points, spin-polarised): from 10 s (bands at 42 k-points) to 20 s (bands at 320 k-points) on 16 vCPUs (AMD EPYC), summing to 79 s.", "BoltzTraP2, band interpolation and Boltzmann transport (11 atoms, 6 bands, 432 irreducible k-points): 14 s on 4 vCPUs (AMD EPYC).", "Together these used 22 vCPU-minutes."]}}